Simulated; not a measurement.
{"formula": "BiSbTeSe2", "space_group": "R3m", "property": "the electronic and static permittivities, Born charges and optical vibrations at Γ", "method": {"name": "a repeat of the dielectric response, starting from the crystal as relaxed in r²SCAN+rVV10", "program": "VASP 6.6.1; our DFT code", "the_first_calculation_was_run_in": "r²SCAN+rVV10", "as_run": ["The electronic permittivity wasn't repeated. In r²SCAN+rVV10 the least direct gap is only 0.58 eV, and under 1 eV VASP's response needs more k-points than we give it time for. The ions' part of the permittivity wasn't repeated."], "the_first_calculation_in_general": "Perturbation theory gives the electronic permittivity and, except in most magnets, the Born charges. Where it can't take the ground state's functional, another stands in. Harmonic vibrations give the ions' part. Against measurements, r²SCAN's electronic permittivity was typically 5% off (HSE06's 2%), at worst 31% high or 66% low, and the top frequency 3%. Across 120 crystals, r²SCAN's static permittivity was typically 4% off below 20, and 21% above. Our DFT code gives the electrons' response and force constants. A repeat uses VASP. Our own scripts take slopes where runs give only forces or Berry phases, impose symmetry and sum rules, find the modes, and apply Gonze and Lee's formulas.", "caveats": ["The real crystal has Bi and Sb mixed on one site, and Te and Se on another. This is an ordered model of it, with one element in each plane."]}, "notes": ["VASP calculated the vibrations at Γ from displacements in r²SCAN+rVV10, for the crystal as our DFT code relaxed it."], "caution": "Some of these results are doubtful; see the notes after them.", "structure": {"cell": {"a": 4.174, "c": 29.811}, "sites": [["Bi", "3a", 0, 0, 0], ["Sb", "3a", 0, 0, 0.2084], ["Te", "3a", 0, 0, 0.817], ["Se", "3a", 0, 0, 0.3854], ["Se", "3a", 0, 0, 0.6035]], "relaxed_in": "r²SCAN+rVV10", "starting_structure": "a calculated one, made by putting other elements into a structure from the Materials Project or the Crystallography Open Database and relaxing it with the learned potential PET-OMat"}, "values": {"lowest_optical_vibration_at_Γ_in_cm⁻¹": 42, "highest_vibration_at_Γ_without_the_longitudinal_shift_in_cm⁻¹": 187}, "notes_on_the_results": {"notes": ["The electronic permittivity wasn't repeated. In r²SCAN+rVV10 the least direct gap is only 0.58 eV, and under 1 eV VASP's response needs more k-points than we give it time for. The ions' part of the permittivity wasn't repeated.", "The Born charges weren't repeated either, so only the lowest and highest transverse frequencies count as repeated.", "Optical vibrations at Γ in cm⁻¹, each with the element that has the largest share of its kinetic energy: 42 (×2, 41% Bi), 72 (34% Te), 77 (×2, 54% Se), 124 (×2, 52% Te), 134 (×2, 92% Se), 142 (86% Se), 165 (60% Se), 187 (51% Sb). In a polar crystal these are the transverse frequencies."]}, "run_times": {"this_calculation": ["Our DFT code, r²SCAN+rVV10 finite-difference Γ-point phonons with their ground state (5 atoms, 1,058 k-points): 2.1 min on 16 vCPUs (AMD EPYC)."]}}